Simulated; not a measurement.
{"formula": "Ag2Ga2Se3S", "space_group": "C2", "property": "point defect", "of": {"defect": "F on S's site"}, "method": {"name": "HSE06 supercell at one k-point, with the atoms held where r²SCAN left them after a search in PBEsol, and corrected for its size", "program": "VASP 6.6.1, with our DFT code for the band gap and the permittivities, and pydefect 0.10.1 for the correction", "known_error": "Twenty donors' levels were 0.13 eV from measured ones on average, but the eight deeper than 0.1 eV were 0.3 off and the worst 1.2."}, "notes": ["Charges from +1 to −1 were calculated, in a supercell of 48 atoms whose images lie 10.9 Å apart. There, at one mean-value k-point, away from Γ, VASP relaxed nine defect structures with PBEsol, and then, with r²SCAN, the best at each charge that the defect held. A relaxation stops, often at its first step in the second functional, once it is predicted to gain under 4 meV more in the first or 8 meV in the second, and that gain is counted. One that runs out of steps may have up to 50 meV left. The size correction (after Kumagai and Oba) uses a static permittivity of 10.1 to 10.4 by axis.", "Only the nearest neighbours are listed, so longer bonds may be left out.", "The remaining notes are on the crystal's structure and ground state.", "r²SCAN puts Cu's and Ag's filled d levels too high, so such a compound's gap is typically 0.6 to 1.1 eV too narrow, and can close."], "structure": {"cell": {"a": 12.29, "b": 6.011, "c": 5.883, "beta": 118.43}, "sites": [["Ag", "4c", 0.1139, 0, 0.8276], ["Ga", "4c", 0.1246, 0.4961, 0.3764], ["Se", "2a", 0, 0.7206, 0], ["Se", "4c", 0.2429, 0.2359, 0.2699], ["S", "2b", 0, 0.3002, 0.5]], "relaxed_in": "r²SCAN", "starting_structure": "a calculated one from the Materials Project"}, "values": {"host_band_gap_eV": 1.64, "stable_charges": [1, -1], "transition_levels": [{"charges": "+1/-1", "above_valence_band_eV": 1.41, "below_conduction_band_eV": 0.23}]}, "ground_state": {"method": "r²SCAN", "program": "our DFT code", "energy_above_hull_meV_per_atom": 2, "magnetic_order": "none"}, "notes_on_the_results": {"notes": ["VASP then ran HSE06 on four of the defect's structures and on the perfect cell, with the atoms held. Those are the states that were stable in r²SCAN or might become so, and the hybrid hasn't tested any other charge. The valence-band top is the perfect cell's highest level, moved by r²SCAN's step from its k-point to the true top, and the gap of 1.6 eV is HSE06's by our DFT code.", "As the Fermi level rises through the gap, the defect's charge goes from +1 to −1. (+1/−1) lies 1.41 eV above the valence-band top and 0.23 eV below the conduction-band bottom. It takes more than one electron at once (negative U), and there the charge 0 lies 0.22 eV higher by a hydrogen-like estimate.", "Counting from the valence-band top, the study from r²SCAN's energies, in the same gap, has (+1/−1) at 1.25 eV.", "At a charge of +1, it has 2 Ga at 1.99 Å, where S had 2 Ga at 2.31 Å and 2 Ag at 2.52 Å (of which 2 Ag are now 3.85 to 3.89 Å away), and lies 0.8 Å off the site, and 2 Ag atoms have moved 0.8 Å away from the defect's site. At a charge of −1, it has 2 Ga at 1.83 to 2.49 Å and 1 Ag at 2.68 Å, where S had 2 Ga at 2.31 Å and 2 Ag at 2.52 Å (of which 1 Ag is now 2.81 Å away), and lies 1.0 Å off the site, and one Ga atom has moved 0.9 Å towards the defect's site."]}, "run_times": {"this_property": ["Our DFT code, r²SCAN single point (8 atoms, 60 k-points): 11 s on 4 vCPUs (AMD EPYC).", "Our DFT code, HSE06 single point with band energies (8 atoms, 75 k-points, bands at 1 k-point): 1.7 min on 16 vCPUs (AMD EPYC).", "Our DFT code, r²SCAN single point with band energies (8 atoms, 5×5×5 k-mesh, bands at 4 k-points): 20 s on 4 vCPUs (AMD EPYC).", "Our DFT code, r²SCAN DFPT Γ-point phonons, permittivity and Born charges with their ground state (8 atoms, 135 k-points, 594-point k-mesh for the density and further k-points of its own for the field's response): 5.2 min on 16 vCPUs (AMD EPYC).", "pydefect, finite-size charge corrections, 13 runs: 2 to 3 s each on 4 vCPUs (AMD EPYC), summing to 29 s.", "Its runs, timed or not, include those on the perfect crystal, and the semilocal search for the defect's structures."]}}